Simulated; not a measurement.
{"formula": "CaYAgTe3", "space_group": "Cmcm", "property": "relaxed structure and formation energy", "method": {"name": "r²SCAN+rVV10", "program": "dft"}, "notes": ["A learned potential took the relaxation's first steps, and DFT finished it. No distortion of lower symmetry was looked for, except any that an order of spins or orbitals brings, so the crystal may be unstable against one.", "The values with spin–orbit coupling rest on a further run, with no atom moved. All the others leave it out.", "The hull is built from a list of measured and predicted phases of these elements, in the same method. Most of those were relaxed by a learned potential and then loosely by DFT, which in a few left the potential's cell as it was.", "In our tests the cohesive energies of 22 transition metals missed by 0.4 eV per atom on average, and a compound carries its elements' errors in proportion.", "A label such as Te1 counts that element's sites, in the structure's order.", "The formation energy is relative to fcc Ag, fcc Ca, hcp Y (ferromagnetic in r²SCAN+rVV10, unlike the real metal; the moments lower that metal by about 40 meV per Y atom) and trigonal Te.", "Our list of phases has no other structure of this formula, so none was compared.", "r²SCAN+rVV10 puts Cu's and Ag's filled d levels too high, so such a compound's gap is typically 0.6 to 1.1 eV too narrow, and can close.", "With spin–orbit coupling a gap in r²SCAN+rVV10 is usually too narrow, so it needn't be nearer the real one than the gap without."], "structure": {"cell": {"a": 4.303, "b": 14.41, "c": 11.321}, "sites": [["Ag", "4c", 0, 0.4754, 0.25], ["Ca", "4c", 0, 0.7655, 0.25], ["Y", "4a", 0, 0, 0], ["Te", "4c", 0, 0.099, 0.25], ["Te", "8f", 0, 0.3542, 0.0611]], "relaxed_in": "r²SCAN+rVV10", "before_relaxation": {"source": "a calculated one from the Alexandria database", "space_group": "Cmcm", "cell": {"a": 4.328, "b": 14.525, "c": 11.415}, "sites": [["Ag", "4c", 0, 0.4752, 0.25], ["Ca", "4c", 0, 0.7673, 0.25], ["Y", "4a", 0, 0, 0], ["Te", "4c", 0, 0.0997, 0.25], ["Te", "8f", 0, 0.354, 0.0604]]}}, "values": {"formation_energy_eV_per_atom": -1.338, "energy_above_hull_meV_per_atom": 27, "cohesive_energy_eV_per_atom": 4.21, "band_gap_eV": 0.99, "gap_is_direct": false, "least_direct_gap_eV": 1.23, "density_g_per_cm3": 5.86, "volume_Å3_per_atom": 29.25, "magnetic_order": "none", "formation_energy_with_spin_orbit_eV_per_atom": -1.329, "band_gap_with_spin_orbit_eV": 0.79, "least_direct_gap_with_spin_orbit_eV": 1.03, "dimensions_of_bonding": 3, "is_polar": false, "nearest_neighbours_Å": {"Ag–Te": 2.76, "Y–Te": 3.09, "Ca–Te": 3.22}, "neighbours": {"Ag": "4 Te (2 at 2.76 and 2 at 2.79 Å) and 4 Y at 3.57 Å [AgTe₄ tetrahedron, angles 101 to 114°]", "Ca": "8 Te (2 at 3.22, 4 at 3.29 and 2 at 3.92 Å) and 2 Ag at 3.71 Å", "Y": "6 Te (4 at 3.09 and 2 at 3.17 Å) and 4 Ag at 3.57 Å [YTe₆ octahedron, angles 84 to 96°]", "Te1": "2 Ag at 2.79 Å (101° apart), 2 Y at 3.17 Å and 2 Ca at 3.22 Å", "Te2": "1 Ag at 2.76 Å, 2 Y at 3.09 Å and 3 Ca (2 at 3.29 and 1 at 3.92 Å)"}, "lowest_mixture_of_other_formulas": [{"formula": "Y2Te3", "space_group": "Fddd", "share_of_atoms": 0.417, "formation_energy_eV_per_atom": -1.685, "structure_is_from": "the Materials Project"}, {"formula": "CaTe", "space_group": "Fm-3m", "share_of_atoms": 0.333, "formation_energy_eV_per_atom": -1.927, "structure_is_from": "the Materials Project"}, {"formula": "Ag2Te", "space_group": "P2_1/c", "share_of_atoms": 0.25, "formation_energy_eV_per_atom": -0.081, "structure_is_from": "the Materials Project"}], "energy_above_that_mixture_meV_per_atom": 27}, "notes_on_the_results": {"notes": ["Through its 4 Te, Ag shares edges with 3 Ca and 4 Y, and corners with 2 Ag (Ag–Te–Ag 101°) and 4 Ca. Through its 8 Te, Ca shares faces with 2 Ca, edges with 3 Ag, 4 Ca and 6 Y, and corners with 4 Ag and 4 Y. Through its 6 Te, Y shares edges with 4 Ag, 6 Ca and 2 Y, and corners with 4 Ca and 2 Y (Y–Te–Y 127°).", "No moments survive from a start with parallel spins.", "The band gap is indirect, from Γ to the zone-boundary point k = (0, 1, 0). The least direct gap lies at Γ. Here k is in the reciprocal axes of the conventional cell."], "on_the_method": {"known_error": "On compounds with a large volume per atom in our tests, it missed measured formation enthalpies by 0.06 eV per atom and volumes by 1.7% on average. Its competing phases and elements may have used any of our builds. Put on one zero, their energies agreed within 0.13 meV per atom in nine of ten, but about one magnetic run in fifty ended in another state."}}, "run_times": {"relaxation_and_ground_state": ["The learned potential PET-MAD, first guess at the structure, which DFT may not use (12 atoms): 17 s on 4 vCPUs (AMD EPYC).", "r²SCAN+rVV10 single point, 3 runs (12 atoms): from 8 s (24 k-points) to 23 s (108 k-points) on 4 vCPUs (AMD EPYC), summing to 50 s.", "r²SCAN+rVV10 relaxation (12 atoms, 24 k-points, 5 steps): 19 s on 4 vCPUs (AMD EPYC).", "r²SCAN+rVV10 relaxation (12 atoms, 81 k-points, 4 steps): 10 s on 16 vCPUs (AMD EPYC).", "r²SCAN+rVV10 single point with band energies (12 atoms, 24 k-points, bands at 57 k-points): 15 s on 16 vCPUs (AMD EPYC).", "r²SCAN+rVV10 single point with band energies (12 atoms, 24 k-points, bands at 8 k-points): 12 s on 4 vCPUs (AMD EPYC).", "r²SCAN+rVV10+SOC single point with band energies, 2 runs (12 atoms, 24 k-points): 12 s (bands at 11 k-points) and 22 s (with a search for the band edges over many further k-points) on 16 vCPUs (AMD EPYC).", "Together these used 22 vCPU-minutes."]}}